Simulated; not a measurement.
{"formula": "ErCu2Si2", "space_group": "I4/mmm", "property": "surface energy and work function", "of": {"face": "(0 0 1)", "terminations": ["Er, with Si at 1.16 Å beneath it as cut", "Si, with 2 Cu at 1.31 Å beneath it as cut"]}, "method": {"name": "r²SCAN on a slab", "program": "our DFT code", "known_error": "In our r²SCAN tests, work functions were 0.2 eV too low on average and up to 0.7 (37 faces of 16 crystals), and five elements' mean surface energies within 21% of measurement; compounds' are untested."}, "notes": ["The surface stress is rough: in our test on one face of a metal, it went from 0.8 to 1.9 N/m with the mesh and the thickness.", "The cut breaks 25.9 Er–Cu (3.16 Å), 25.9 Er–Si (3.01 Å) and 6.5 Si–Si (2.33 Å) bonds per nm², for the two new faces together.", "The slab's two sides differ, so its energy and stress are their means, and any pair of numbers is in the order of the terminations.", "The slab is bare and stoichiometric. A learned potential (PET-OMat) chose its cut and starting positions, from which r²SCAN relaxed it, with its middle held. A reconstruction may have been missed, and no other thickness was tried.", "The remaining notes are on the crystal's structure and ground state.", "Er is calculated as trivalent, with its 4f electrons held in the core, so their moment and levels are left out. Its PAW file is pslibrary's, regenerated with an added f projector that was set by agreement with VASP."], "structure": {"cell": {"a": 3.927, "c": 9.907}, "sites": [["Er", "2a", 0, 0, 0], ["Cu", "4d", 0, 0.5, 0.25], ["Si", "4e", 0, 0, 0.3825]], "relaxed_in": "r²SCAN", "starting_structure": "a calculated one from the Materials Project", "slab": {"atoms": 15, "thickness_A": 14.9, "surface_cell": {"a": 3.93, "b": 3.93, "gamma": 90.0}}}, "values": {"mean_surface_energy_J_per_m2": 2.05, "work_function_eV": [2.37, 4.77], "mean_tensile_surface_stress_averaged_over_directions_N_per_m": -0.7, "outer_atoms_move_out_from_slab_middle_A": [{"Er": -0.38}, {"Si": -0.14}]}, "ground_state": {"method": "r²SCAN", "program": "our DFT code", "energy_above_hull_meV_per_atom": 0, "magnetic_order_without_4f_moments": "none"}, "notes_on_the_results": {"notes": ["Another cut of this face gives 2.0 J/m²."]}, "run_times": {"this_property": ["The learned potential PET-OMat, first guess at the structure, which DFT may not use (5 atoms): 7 s on 4 vCPUs (AMD EPYC).", "The learned potential PET-OMat, screening and relaxations of candidate slabs, 3 runs (at most 112 atoms): from 32 s (1 face) to 4.0 min (13 faces) on 16 vCPUs, summing to 5.1 min.", "Our DFT code, r²SCAN relaxation in a fixed cell, 5 runs (cell with vacuum): from 26 s (15 atoms, 100 k-points, 5 steps) to 73 s (40 atoms, 40 k-points, 4 steps) on 16 vCPUs, summing to 4.1 min.", "Our DFT code, r²SCAN single point, 6 runs: from 20 s (10 atoms, 1,372 k-points) to 85 s (40 atoms, 84 k-points, cell with vacuum) on 16 vCPUs (AMD EPYC), summing to 4.7 min.", "Our DFT code, r²SCAN single point, 4 runs: from 14 s (5 atoms, 14×14×14 k-mesh) to 58 s (15 atoms, 196 k-points, cell with vacuum) on 4 vCPUs (AMD EPYC), summing to 2.8 min.", "Together these used 3.9 vCPU-hours.", "These runs were for 5 cuts of its faces together."]}}